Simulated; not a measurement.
{"material": "ZnO with Be on 4.17% of the cation sites, stress-free", "series": ["ZnO with 2 X on cation sites, in a cell of 48 formula units, stress-free: the element X changes", "ZnO with n Be on cation sites, in a cell of 48 formula units, stress-free: the number n changes"], "method": "Plane-wave PAW DFT in our DFT code, with static nuclei, in a neutral periodic cell of 48 formula units, Zn46Be2O48. Structures were searched with the learned potential PET-MAD, which also proposed the steps, and relaxed on r²SCAN+rVV10's forces at the k-point (¼, ¼, ¼). Values in r²SCAN, PBEsol and LDA are each relaxed again in that functional, on its own lattice, and HSE06's are single points on the r²SCAN+rVV10 structures. Energies, gaps and charges are taken on four k-points that include Γ, after a search for lower electronic states, which also tries spin in the main method, and in the others if the gap is narrow. A gap is between the last filled and the first empty level there, a defect's included. The smooth cutoff is centred at 570 eV, or 510 eV in HSE06. The cell's size and c/a are free, and it keeps its hexagonal shape. The cations are in one fixed quasi-random arrangement. Coordinations are Hoppe's effective ones, with their weighted bond lengths. The dopants' and vacancies' sites aren't searched again in the reversed state, so it can differ in energy. Uniform reversal is a climbing elastic band on which the columns of atoms along c are held in step. The atoms are otherwise free. A barrier is its top over the starting state. That top wasn't tested for a second unstable direction, so a lower way may lie beside it. The polarisation is half the charge that a reversal moves along c, by Berry phases. Those phases, and the images' and the reversed state's energies, are at (¼, ¼, ¼). The steepest slope is the field along c at which the band's own path would run downhill throughout. Nothing is relaxed in a field, so it only estimates the intrinsic coercive field. Real films switch by nuclei and moving walls, at lower fields. The free path holds no atoms, and its barrier depends on the cell's size. It was searched with PET-MAD, on which its way between the saddles rests. The other methods have only the saddle that is highest in the main one.", "known_errors": ["The checks against measurements give mean differences, for r²SCAN+rVV10 unless another method is named. Our marks were set beforehand. A value's is in brackets, and changes between compositions or stresses have to be within 50% of their size, with 80% going the right way.", "The polarisation, against the remanent one of AlScN, AlBN, AlYN, AlGdN, GaScN and ZnMgO films: 7% off on 15 values (mark 10%); the changes are 37% off; 6 of 6 go the right way. This met our marks.", "The steepest slope of a uniform reversal's energy against its polarisation, in stress-free cells, against alloy films' coercive fields: 4.0 times as large on 9 values (mark 50%). This missed our marks. In clamped AlScN it's 6 times. Films switch by nuclei and moving walls.", "That slope's relative changes, against those of coercive fields: the changes are 39% off; 12 of 14 go the right way. This met our marks.", "Barriers have no measured values. Other dopants weren't checked, nor the effects of vacancies.", "VASP's r²SCAN+rVV10 differs by 1% on 6 barriers (of 228 meV per formula unit on average).", "In undoped crystals, on 24 barriers (of 409 meV per formula unit on average), the differences from the RPA are 3% for r²SCAN+rVV10, 4% for r²SCAN, 8% for PBEsol, 4% for LDA and 2% for HSE06.", "The free path is searched twice, the second time harder, and the lower sound one is kept. ", "Our DFT code warns that the Berry phases' mesh is coarse, but 2×2×4 k-points changed 7 polarisations by 0.2% at most.", "Another quasi-random arrangement of the dopants changed 12 uniform barriers by 4% on average, and 19 meV per formula unit at most."], "starting_state": {"r²SCAN+rVV10": {"a_A": 3.201, "c_A": 5.162, "c_over_a": 1.613, "mean_u": 0.3792, "least_and_most_buckling_of_a_column_A": [0.61, 0.77], "volume_per_cation_site_A3": 22.9, "by_element": {"Zn": {"coordination": 4.0, "bond_A": 1.965, "bader_charge_e": 1.29}, "Be": {"coordination": 4.0, "bond_A": 1.691, "bader_charge_e": 1.77}, "O": {"coordination": 3.9, "bond_A": 1.944, "bader_charge_e": -1.31}}}, "gap_eV": {"r²SCAN+rVV10": 1.34, "HSE06": 2.69}}, "uniform_reversal": {"by the layered hexagonal structure": {"motion": "Each buckled layer flattens, and buckles the other way.", "barrier_meV_per_formula_unit": {"r²SCAN+rVV10": 128.1, "r²SCAN": 137.2, "PBEsol": 139.2, "LDA": 143.8, "HSE06": 147.4}, "polarisation_uC_per_cm2": {"r²SCAN+rVV10": 86.9, "r²SCAN": 86.4, "PBEsol": 87.1, "LDA": 89.8}, "steepest_slope_as_a_field_there_and_back_MV_per_cm": {"r²SCAN+rVV10": [20.3, 20.3], "r²SCAN": [21.5, 21.5], "PBEsol": [21.3, 21.3], "LDA": [22.7, 22.6]}, "reversed_state's_energy_meV_per_formula_unit": {"r²SCAN+rVV10": 0.0, "r²SCAN": 0.0, "PBEsol": 0.0, "LDA": 0.0}, "r²SCAN+rVV10": {"anions'_mean_travel_against_the_cations_A": 1.247, "effective_charge_of_an_anion_over_that_travel_e": -1.99, "images": {"charge_switched_uC_per_cm2": [0.0, 6.6, 14.5, 24.7, 38.7, 58.6, 86.7, 113.5, 134.6, 149.1, 159.4, 167.3, 173.9], "energy_meV_per_formula_unit": [0.0, 8.1, 29.2, 58.4, 90.5, 117.4, 128.5, 118.9, 91.6, 58.7, 29.3, 8.2, 0.0], "largest_force_left_eV_per_A": 0.04}}, "top": {"r²SCAN+rVV10": {"a_A": 3.376, "c_A": 4.478, "c_over_a": 1.327, "mean_u": 0.4997, "least_and_most_buckling_of_a_column_A": [0.0, 0.0], "volume_per_cation_site_A3": 22.09, "by_element": {"Zn": {"coordination": 4.3, "bond_A": 2.014, "bader_charge_e": 1.31}, "Be": {"coordination": 3.0, "bond_A": 1.645, "bader_charge_e": 1.77}, "O": {"coordination": 4.0, "bond_A": 1.978, "bader_charge_e": -1.33}}}, "gap_eV": {"r²SCAN+rVV10": 1.58, "HSE06": 2.86}}}}, "lowest_free_path_found": {"search": "PET-MAD relaxed 10 paths, towards 1 reversed state. The one that was kept, by its r²SCAN+rVV10 top, began as the route by the layered hexagonal structure, taken by single columns. It has 20 high summits in PET-MAD, of which r²SCAN+rVV10 refined 2.", "barrier_meV_per_formula_unit": {"r²SCAN+rVV10": 62.0, "r²SCAN": 56.7, "PBEsol": 54.9, "LDA": 62.3, "HSE06": 49.7}, "r²SCAN+rVV10": {"barrier_eV_per_cell": 2.98, "barrier_over_the_lowest_uniform_one": 0.48, "columns_at_the_top": {"under a fifth of the way": 15, "on their way": 1, "over four fifths of the way": 8}}, "top": {"r²SCAN+rVV10": {"a_A": 3.224, "c_A": 5.199, "c_over_a": 1.613, "mean_u": 0.4633, "least_and_most_buckling_of_a_column_A": [-0.76, 0.78], "volume_per_cation_site_A3": 23.39, "by_element": {"Zn": {"coordination": 3.9, "bond_A": 1.962, "bader_charge_e": 1.29}, "Be": {"coordination": 4.0, "bond_A": 1.685, "bader_charge_e": 1.77}, "O": {"coordination": 3.8, "bond_A": 1.939, "bader_charge_e": -1.31}}}, "gap_eV": {"r²SCAN+rVV10": 1.33, "HSE06": 2.69}}}, "changes": {"from": "ZnO, stress-free", "the barrier to uniform reversal by the layered hexagonal structure, in meV per formula unit": {"r²SCAN+rVV10": 20.5, "r²SCAN": 18.4, "PBEsol": 17.5, "LDA": 19.4, "HSE06": 16.2, "methods_agree_on_the_sign": "yes"}, "the barrier on the lowest free path found, in meV per formula unit": {"r²SCAN+rVV10": -4.9, "r²SCAN": -5.2, "PBEsol": -4.9, "LDA": -4.9, "HSE06": -6.0, "methods_agree_on_the_sign": "yes"}, "the polarisation that reverses by the layered hexagonal structure, in μC/cm²": {"r²SCAN+rVV10": 1.5, "r²SCAN": 1.5, "PBEsol": 1.5, "LDA": 1.5, "methods_agree_on_the_sign": "yes"}}, "r²SCAN+rVV10_structure_at_the_top_by_the_layered_hexagonal_structure": {"cell_A": [[10.127, 0.0, 0.0], [0.0, 11.693, 0.0], [0.0, 0.0, 8.957]], "fractional_positions": {"Zn": "0.9982 0.9990 0.9714; 0.1664 0.2482 0.9711; 0.9968 0.1658 0.2224; 0.1671 0.4138 0.2217; 0.0061 0.9977 0.4679; 0.1729 0.2408 0.4685; 0.9992 0.1661 0.7172; 0.1670 0.4145 0.7180; 0.0008 0.5005 0.9725; 0.1667 0.7503 0.9732; 0.9939 0.6690 0.2217; 0.1694 0.9192 0.2183; 0.0032 0.5009 0.4673; 0.1711 0.7585 0.4660; 0.0019 0.6676 0.7184; 0.1695 0.9184 0.7205; 0.3346 0.9988 0.9711; 0.5007 0.2510 0.9716; 0.3366 0.1618 0.2181; 0.5055 0.4227 0.2219; 0.4945 0.2439 0.4678; 0.3340 0.1632 0.7214; 0.4993 0.4156 0.7182; 0.3329 0.4997 0.9724; 0.5022 0.7483 0.9683; 0.3409 0.6682 0.2215; 0.5012 0.9094 0.2180; 0.3330 0.5002 0.4674; 0.4987 0.7572 0.4716; 0.3326 0.6668 0.7182; 0.4978 0.9184 0.7215; 0.6674 0.9998 0.9716; 0.8329 0.2521 0.9718; 0.6670 0.1664 0.2224; 0.8271 0.4258 0.2212; 0.6591 0.9985 0.4682; 0.8329 0.2528 0.4681; 0.6671 0.1670 0.7173; 0.8336 0.4184 0.7186; 0.6660 0.5035 0.9683; 0.8305 0.7482 0.9692; 0.8289 0.9082 0.2237; 0.6634 0.5048 0.4716; 0.8307 0.7475 0.4714; 0.6654 0.6678 0.7184; 0.8333 0.9164 0.7166", "Be": "0.3344 0.9989 0.4680; 0.6656 0.6678 0.2219", "O": "0.9974 0.9958 0.2252; 0.1684 0.2461 0.2240; 0.9985 0.1663 0.4678; 0.1688 0.4113 0.4709; 0.0004 0.9990 0.7139; 0.1680 0.2472 0.7154; 0.9990 0.1656 0.9716; 0.1660 0.4149 0.9684; 0.0015 0.5003 0.2217; 0.1674 0.7513 0.2236; 0.0026 0.6708 0.4642; 0.1925 0.9305 0.4697; 0.0010 0.5010 0.7179; 0.1673 0.7513 0.7153; 0.9996 0.6677 0.9756; 0.1635 0.9161 0.9689; 0.3374 0.9960 0.2058; 0.5006 0.2528 0.2238; 0.3349 0.1394 0.4677; 0.4994 0.4139 0.4657; 0.3341 0.9997 0.7331; 0.4982 0.2494 0.7154; 0.3344 0.1687 0.9715; 0.5018 0.4173 0.9740; 0.3329 0.4999 0.2186; 0.5253 0.7387 0.2228; 0.3348 0.6676 0.4641; 0.4747 0.9279 0.4667; 0.3335 0.5005 0.7210; 0.4961 0.7528 0.7169; 0.3338 0.6677 0.9752; 0.5039 0.9139 0.9726; 0.6652 0.9990 0.2254; 0.8312 0.2553 0.2186; 0.6671 0.1667 0.4709; 0.8316 0.4206 0.4655; 0.6662 0.9989 0.7143; 0.8340 0.2517 0.7210; 0.6665 0.1661 0.9685; 0.8320 0.4194 0.9741; 0.6651 0.5273 0.2218; 0.8075 0.7362 0.2198; 0.6626 0.6706 0.4836; 0.8326 0.9153 0.4659; 0.6656 0.4980 0.7179; 0.8365 0.7506 0.7205; 0.6659 0.6670 0.9563; 0.8328 0.9154 0.9742"}}, "run_times": ["one route's r²SCAN+rVV10 relaxations and elastic bands in our DFT code, with starts and steps from PET-MAD (96 atoms): 733 s on 8 vCPUs (AMD EPYC).", "a search for paths with PET-MAD, and its r²SCAN+rVV10 saddles in our DFT code, 2 runs (96 atoms): 1,861 to 6,305 s each on 16 vCPUs (Intel Xeon).", "r²SCAN+rVV10 single points in our DFT code, with a search for lower electronic states and Bader charges (96 atoms): 484 s on 8 vCPUs (AMD EPYC).", "the phases, bands and saddle relaxed again in r²SCAN, in our DFT code, with steps from PET-MAD (96 atoms): 405 s on 8 vCPUs (AMD EPYC).", "r²SCAN single points in our DFT code, with a search for lower electronic states (96 atoms): 272 s on 8 vCPUs (Intel Xeon).", "the phases, bands and saddle relaxed again in PBEsol, in our DFT code, with steps from PET-MAD (96 atoms): 281 s on 8 vCPUs (AMD EPYC).", "PBEsol single points in our DFT code, with a search for lower electronic states (96 atoms): 93 s on 8 vCPUs (AMD EPYC).", "the phases, bands and saddle relaxed again in LDA, in our DFT code, with steps from PET-MAD (96 atoms): 286 s on 8 vCPUs (AMD EPYC).", "LDA single points in our DFT code, with a search for lower electronic states (96 atoms): 79 s on 8 vCPUs (AMD EPYC).", "HSE06 single points in our DFT code, with a search for lower electronic states (96 atoms): 39 s on one H100.", "r²SCAN+rVV10 single points in our DFT code, with a search for lower electronic states and Berry phases (96 atoms): 164 s on 8 vCPUs (AMD EPYC).", "r²SCAN single points in our DFT code, with a search for lower electronic states and Berry phases (96 atoms): 525 s on 8 vCPUs (Intel Xeon).", "PBEsol single points in our DFT code, with a search for lower electronic states and Berry phases (96 atoms): 119 s on 8 vCPUs (AMD EPYC).", "LDA single points in our DFT code, with a search for lower electronic states and Berry phases (96 atoms): 108 s on 8 vCPUs (AMD EPYC)."]}